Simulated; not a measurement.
{"layers_of": "H", "formula": "H", "series": "Only the coverage changes.", "face": "Ni₂Al₃(10-11)", "about": "Part of a network of reactions for the thermal atomic layer deposition of Ni2Al3 on itself. The slab was cut from the crystal at rev-vdW-DF2's lattice (a = 4.023, c = 4.895 Å), and is 8.5 Å thick, with its lowest 56% of atoms held and Al outermost. In rev-vdW-DF2 it had the lowest surface energy of 27 endings of 9 low-index faces that aren't polar, each in its smallest cell, at chemical potentials midway between those of the film's equilibria with its two neighbouring solids. In rev-vdW-DF2's tests of this slab with Cl, CO and an adatom, a finer k-mesh than the energies' moved an energy of adsorption by up to 0.01 eV (0.9%), a wider cell (where the site was the same) by 0.01 eV (0.9%), and more held layers by 0.04 eV (2.9%), where the percentages are of those energies' mean size.", "method": "Plane-wave PAW DFT in our DFT code. rev-vdW-DF2 made the structures and vibrations, from starts that learned potentials proposed, and r²SCAN+rVV10, optB88-vdW and RPBE are single points on those structures. optB88-vdW is close kin to rev-vdW-DF2, so their agreement shows little. RPBE has no dispersion, so it binds large fragments too weakly, to the slab and to each other. A star marks what is adsorbed. Energies are electronic, with no zero-point energy unless they say so. PET-MAD ran with D3 dispersion. The slab is Al60Ni30, with its lowest 50 atoms held, in a cell of 1.21 nm² by 22.5 Å, with a dipole correction. Its k-mesh is 2×2 shifted for structures and 3×3 for energies, which are extrapolated from a Gaussian smearing of 0.2 eV. Each energy had a search for lower electronic states. rev-vdW-DF2's also tested for a magnet, and the other methods have spin only where it found one. Each layer is the lowest that was found with every copy whole and touching the slab, and with no atom of the slab over about 1.8 Å from its site. It has to repeat with the cell, so an order that doesn't fit is missed. Copies may not come within bonding distance, of about 1.25 single bonds, except by metal, Si or B atoms, or as bare P. Nothing here tests a layer against breaking up, or against a compound of the film.", "known_errors": ["Against 9 binding energies of H, O and small molecules on Ru, Rh and Ir, derived from measurements, the mean absolute error was 0.33 eV (29% of the mean size) in rev-vdW-DF2, 0.49 (43%) in r²SCAN+rVV10, 0.33 (29%) in optB88-vdW and 0.29 (25%) in RPBE. In rev-vdW-DF2, all of them were too strong. RPBE's error is mostly that of NH₃ and two alkanes, which it binds too weakly or not at all. In rev-vdW-DF2, 7 differences between them of over 0.2 eV (0.61 on average) were 25% off, and 100% had the right sign. So rev-vdW-DF2 missed our pass mark (0.2 eV and 25%, with differences under 50% off and 85% right in sign). Trends between faces are barely tested. No measured case had a halogen, a precursor or a large ligand, or was on Mo or a compound.", "Against the 7 densest layers seen in vacuum on Ru and Rh, the mean absolute error was 0.10 of a layer (17% of the mean size) in rev-vdW-DF2, 0.14 (23%) in r²SCAN+rVV10, 0.10 (17%) in optB88-vdW and 0.08 (14%) in RPBE. Ours end where one more molecule binds by under 30 kT, partly at assumed temperatures, and Cl's and Br's were 56% and 31% too dense in rev-vdW-DF2, though slow sticking may limit the measured ones. Against 2 measured falls of binding with coverage on Ru, the mean absolute error was 0.18 eV (41% of the mean size) in rev-vdW-DF2, 0.15 (34%) in r²SCAN+rVV10, 0.18 (40%) in optB88-vdW and 0.07 (16%) in RPBE. So rev-vdW-DF2 met our pass mark (20% in the layers, and 0.2 eV and 50% in the falls). No measured case was of a large ligand, or on Mo or a compound.", "For 42 random fragments and faces, a search twice as long from another seed differed by 0.010 eV a copy on average over 216 counts (4% of their mean change with coverage), and 0.24 at worst, where no atom of the slab had moved by over 0.8 Å. Where one had, it was 0.037 eV a copy on average over 69 counts (11% of their mean change with coverage), and 0.23 at worst.", "In 54 random cases with no spin in the narrower cells, VASP's r²SCAN+rVV10 gave the changes in a copy's mean energy with coverage within 0.011 eV of this program's on average (2.4% of their mean size), and 0.05 eV at worst."], "search": "At each count the learned potential PET-MAD began 64 to 128 relaxations, of ordered and random arrangements and of changes to the lowest. Another learned potential also ranked the lowest, with short anneals. DFT relaxed up to 4 of each count, and a lower one may exist.", "reaction": "½ H2(g) → H*", "how_to_read": "A further copy's energy is the mean for those added since the row before. Structures have z from the clean slab's highest atom. Only the last listed copy vibrates, with everything else still, and it needn't be a typical one.", "clean_face_in_rev-vdW-DF2": {"sides_Å": [[11.72, 0.0], [-5.55, 10.32]], "repeats_of_its_smallest_cell": 5, "work_function_eV": 3.87, "highest_atoms_Å": "Ni -1.27 9.65 -1.27; Ni 0.83 1.39 -1.27; Ni 2.19 7.58 -1.27; Ni 5.64 5.52 -1.28; Ni 9.09 3.45 -1.27; Ni 6.43 2.92 -1.21; Ni 2.98 4.98 -1.21; Ni 9.88 0.86 -1.21; Ni -3.93 9.11 -1.21; Ni -0.48 7.05 -1.21; Al 5.34 1.11 0.00; Al 1.90 3.17 0.00; Al 3.25 9.36 0.00; Al 6.70 7.30 0.00; Al -1.56 5.23 0.00; Al 7.98 1.59 -0.06; Al 4.53 3.67 -0.06; Al 5.88 9.85 -0.06; Al -2.38 7.78 -0.06; Al 1.07 5.72 -0.06; Al 0.63 8.89 -0.01; Al 2.72 0.63 0.00; Al 4.08 6.82 0.00; Al 7.53 4.76 -0.01; Al -0.73 2.70 -0.01"}, "layers": [{"copies": 1, "per_nm²": 0.8, "each_further_copy_eV": {"rev-vdW-DF2": -0.43, "r²SCAN+rVV10": -0.48, "optB88-vdW": -0.47, "RPBE": -0.36, "range": "0.12 eV, 28% of their mean size (0.05 eV without RPBE)", "signs": "agree"}, "in_rev-vdW-DF2": {"copies_by_their_bonds": {"H to 1 Al": 1}, "bonds_to_the_slab_Å": {"H–Al": "1.61"}, "mean_bader_charge_e": -0.72, "work_function_eV": 4.05, "largest_move_of_a_slab_atom_Å": 0.34, "the_last_copy's_wavenumbers_cm-1": "424 433 1732", "structure_Å": "H 2.52 0.30 1.86"}}, {"copies": 5, "per_nm²": 4.1, "each_further_copy_eV": {"rev-vdW-DF2": -0.3, "r²SCAN+rVV10": -0.33, "optB88-vdW": -0.35, "RPBE": -0.22, "range": "0.13 eV, 43% of their mean size (0.05 eV without RPBE)", "signs": "agree"}, "mean_of_all_copies_eV": {"rev-vdW-DF2": -0.33, "r²SCAN+rVV10": -0.36, "optB88-vdW": -0.37, "RPBE": -0.24}, "in_rev-vdW-DF2": {"copies_by_their_bonds": {"H to 1 Al": 5}, "bonds_to_the_slab_Å": {"H–Al": "1.61"}, "to_the_nearest_other_copy_Å": "4.02", "mean_bader_charge_e": -0.7, "work_function_eV": 4.92, "largest_move_of_a_slab_atom_Å": 0.31, "the_last_copy's_wavenumbers_cm-1": "406 429 1750", "structure_Å": "H 3.91 6.55 1.83; H 2.56 0.36 1.83; H 0.46 8.61 1.83; H -0.90 2.42 1.83; H 7.37 4.49 1.83"}}, {"copies": 8, "per_nm²": 6.6, "each_further_copy_eV": {"rev-vdW-DF2": 0.02, "r²SCAN+rVV10": -0.03, "optB88-vdW": 0.0, "RPBE": 0.14, "range": "0.17 eV, of values near zero (0.05 eV without RPBE)", "signs": "too near zero to tell"}, "mean_of_all_copies_eV": {"rev-vdW-DF2": -0.2, "r²SCAN+rVV10": -0.24, "optB88-vdW": -0.23, "RPBE": -0.1}, "in_rev-vdW-DF2": {"copies_by_their_bonds": {"H to 1 Al": 5, "H to 2 Al": 3}, "bonds_to_the_slab_Å": {"H–Al": "1.61 to 1.85"}, "to_the_nearest_other_copy_Å": "2.23 to 3.89", "work_function_eV": 4.89, "largest_move_of_a_slab_atom_Å": 0.46, "the_last_copy_is_bonded": "H to 2 Al", "the_last_copy's_wavenumbers_cm-1": "598 952 1187", "structure_Å": "H 0.40 8.48 1.90; H 2.60 0.41 1.79; H 8.21 2.21 1.83; H -0.75 2.43 1.78; H 3.82 6.61 1.84; H 3.42 2.63 0.75; H 8.75 5.18 1.13; H -3.65 7.30 1.06"}}, {"copies": 10, "per_nm²": 8.3, "each_further_copy_eV": {"rev-vdW-DF2": -0.2, "r²SCAN+rVV10": -0.3, "optB88-vdW": -0.21, "RPBE": -0.03, "range": "0.27 eV, 146% of their mean size (0.10 eV without RPBE)", "signs": "too near zero to tell"}, "mean_of_all_copies_eV": {"rev-vdW-DF2": -0.2, "r²SCAN+rVV10": -0.25, "optB88-vdW": -0.23, "RPBE": -0.09}, "in_rev-vdW-DF2": {"copies_by_their_bonds": {"H to 2 Al": 9, "H to 1 Al": 1}, "bonds_to_the_slab_Å": {"H–Al": "1.62 to 1.91"}, "to_the_nearest_other_copy_Å": "2.20 to 3.15", "mean_bader_charge_e": -0.8, "work_function_eV": 4.38, "largest_move_of_a_slab_atom_Å": 0.49, "the_last_copy_is_bonded": "H to 2 Al", "the_last_copy's_wavenumbers_cm-1": "595 773 1244", "structure_Å": "H -0.45 1.09 1.42; H 4.63 9.30 1.06; H 7.38 6.03 1.12; H 0.58 3.23 1.06; H -2.21 6.57 1.14; H -0.64 8.48 1.41; H 5.22 7.18 1.14; H 2.61 0.44 1.80; H -0.08 5.34 1.12; H 5.76 4.21 1.41"}}, {"copies": 13, "per_nm²": 10.8, "each_further_copy_eV": {"rev-vdW-DF2": -0.15, "r²SCAN+rVV10": -0.19, "optB88-vdW": -0.18, "RPBE": -0.03, "range": "0.16 eV, 116% of their mean size (0.04 eV without RPBE)", "signs": "too near zero to tell"}, "mean_of_all_copies_eV": {"rev-vdW-DF2": -0.19, "r²SCAN+rVV10": -0.23, "optB88-vdW": -0.22, "RPBE": -0.07}, "in_rev-vdW-DF2": {"copies_by_their_bonds": {"H to 2 Al": 11, "H to 1 Al": 2}, "bonds_to_the_slab_Å": {"H–Al": "1.61 to 1.88"}, "to_the_nearest_other_copy_Å": "2.04 to 3.07", "mean_bader_charge_e": -0.79, "work_function_eV": 4.69, "largest_move_of_a_slab_atom_Å": 0.5, "the_last_copy_is_bonded": "H to 2 Al", "the_last_copy's_wavenumbers_cm-1": "571 875 1449", "structure_Å": "H 0.58 3.22 1.07; H 5.80 0.12 1.20; H 4.86 4.19 1.81; H -0.44 1.11 1.42; H -0.09 5.24 1.02; H -1.06 8.50 1.47; H 8.20 1.81 1.84; H 1.07 7.32 1.45; H -2.29 6.49 0.98; H 4.66 9.25 0.96; H 7.33 5.94 1.16; H 5.21 7.17 1.15; H 2.04 9.47 1.06"}}, {"copies": 15, "per_nm²": 12.4, "each_further_copy_eV": {"rev-vdW-DF2": -0.16, "r²SCAN+rVV10": -0.25, "optB88-vdW": -0.17, "RPBE": -0.01, "range": "0.24 eV, 163% of their mean size (0.09 eV without RPBE)", "signs": "too near zero to tell"}, "mean_of_all_copies_eV": {"rev-vdW-DF2": -0.18, "r²SCAN+rVV10": -0.24, "optB88-vdW": -0.21, "RPBE": -0.06}, "in_rev-vdW-DF2": {"copies_by_their_bonds": {"H to 2 Al": 15}, "bonds_to_the_slab_Å": {"H–Al": "1.71 to 1.89"}, "to_the_nearest_other_copy_Å": "2.08 to 2.43", "mean_bader_charge_e": -0.81, "work_function_eV": 4.4, "largest_move_of_a_slab_atom_Å": 0.54, "the_last_copy's_wavenumbers_cm-1": "685 839 1253", "structure_Å": "H 1.83 9.39 1.08; H 6.70 1.05 1.02; H -0.45 1.02 1.42; H 4.61 9.18 0.96; H 5.77 4.28 1.41; H 7.39 5.94 1.13; H 0.44 3.15 1.11; H -0.13 5.15 0.98; H -2.28 6.43 1.02; H 4.54 2.29 0.91; H 1.07 7.16 1.45; H -1.00 8.44 1.50; H 5.22 7.10 1.16; H 2.46 1.78 1.16; H 7.89 3.08 1.46"}}, {"copies": 18, "per_nm²": 14.9, "mean_of_all_copies_eV": {"rev-vdW-DF2": -0.12, "r²SCAN+rVV10": -0.16, "optB88-vdW": -0.15, "RPBE": 0.0}, "in_rev-vdW-DF2": {"copies_by_their_bonds": {"H to 2 Al": 12, "H to 1 Al": 4, "H to 3 Al": 1, "H to 1 Al and 1 Ni": 1}, "bonds_to_the_slab_Å": {"H–Al": "1.59 to 2.01", "H–Ni": "1.55"}, "to_the_nearest_other_copy_Å": "2.09 to 2.64", "mean_bader_charge_e": -0.77, "work_function_eV": 4.98, "largest_move_of_a_slab_atom_Å": 1.04, "the_last_copy_is_bonded": "H to 2 Al", "the_last_copy's_wavenumbers_cm-1": "573 779 1360", "structure_Å": "H 0.94 7.46 1.43; H 5.51 0.80 1.56; H 1.74 9.72 0.83; H 2.43 0.57 1.74; H -0.01 5.29 1.02; H 7.38 6.25 1.10; H 3.59 2.21 0.29; H 8.35 1.63 1.98; H -0.52 1.13 1.38; H 4.56 9.29 0.94; H 5.25 7.31 1.12; H 0.59 3.24 1.04; H 4.65 4.15 1.74; H -1.11 8.52 1.43; H -2.26 6.44 0.97; H 7.49 3.93 1.54; H 9.06 0.80 -0.03; H 2.89 6.39 1.44"}}, {"copies": 20, "per_nm²": 16.5, "mean_of_all_copies_eV": {"rev-vdW-DF2": -0.1, "r²SCAN+rVV10": -0.15, "optB88-vdW": -0.13, "RPBE": 0.02}, "in_rev-vdW-DF2": {"copies_by_their_bonds": {"H to 2 Al": 16, "H to 1 Al": 2, "H to 1 Al and 1 Ni": 2}, "bonds_to_the_slab_Å": {"H–Al": "1.60 to 1.90", "H–Ni": "1.52 to 1.59"}, "to_the_nearest_other_copy_Å": "2.07 to 2.47", "mean_bader_charge_e": -0.77, "work_function_eV": 4.7, "largest_move_of_a_slab_atom_Å": 1.22, "the_last_copy_is_bonded": "H to 2 Al", "the_last_copy's_wavenumbers_cm-1": "576 1124 1356", "structure_Å": "H 4.50 4.82 1.44; H -1.95 8.70 1.55; H 4.76 9.17 0.87; H -0.02 5.30 1.06; H 2.65 6.38 1.54; H 7.64 1.43 1.91; H 2.16 0.54 1.84; H 0.60 3.23 1.05; H 9.01 0.71 0.05; H -0.23 0.93 1.43; H 0.74 7.66 1.37; H 1.20 10.15 0.69; H 4.63 0.86 1.43; H 3.35 2.70 0.75; H -2.22 6.31 0.97; H 1.79 1.48 -0.27; H 7.40 6.23 1.08; H 5.24 7.18 1.19; H -1.90 2.58 1.62; H 7.70 3.97 1.60"}}, {"copies": 25, "per_nm²": 20.7, "mean_of_all_copies_eV": {"rev-vdW-DF2": -0.06, "r²SCAN+rVV10": -0.11, "optB88-vdW": -0.08, "RPBE": 0.07}, "in_rev-vdW-DF2": {"copies_by_their_bonds": {"H to 2 Al": 14, "H to 1 Al": 5, "H to 1 Al and 1 Ni": 4, "H to 2 Al and 1 Ni": 1, "H to 3 Al": 1}, "bonds_to_the_slab_Å": {"H–Al": "1.58 to 1.96", "H–Ni": "1.52 to 1.55"}, "to_the_nearest_other_copy_Å": "2.13 to 2.59", "copies_under_a_slab_atom": 5, "mean_bader_charge_e": -0.73, "work_function_eV": 4.85, "largest_move_of_a_slab_atom_Å": 1.22, "the_last_copy_is_bonded": "H to 1 Al and 1 Ni", "the_last_copy's_wavenumbers_cm-1": "407 708 1678", "structure_Å": "H 1.42 10.21 0.02; H 0.77 5.62 1.50; H -2.27 8.60 1.43; H 3.68 7.84 -0.97; H -1.68 5.25 1.80; H -0.17 3.99 -0.04; H 4.96 8.78 0.44; H 7.64 1.56 1.52; H 5.82 7.01 1.44; H 4.33 0.44 -0.36; H 9.39 0.77 0.24; H 4.77 4.55 1.53; H 1.11 2.84 1.38; H 5.24 1.03 1.77; H 3.51 2.56 0.69; H 2.50 0.73 1.81; H 10.06 2.67 1.56; H 8.15 6.38 0.54; H 2.28 1.61 -0.82; H -0.17 0.69 1.46; H 7.93 3.99 1.40; H 2.98 9.27 1.63; H 3.15 6.61 1.53; H 0.47 8.52 1.72; H 9.35 4.79 -0.70"}}, {"copies": 29, "per_nm²": 24.0, "mean_of_all_copies_eV": {"rev-vdW-DF2": 0.0, "r²SCAN+rVV10": -0.05, "optB88-vdW": -0.03, "RPBE": 0.13}, "in_rev-vdW-DF2": {"copies_by_their_bonds": {"H to 2 Al": 16, "H to 1 Al": 5, "H to 1 Al and 1 Ni": 4, "H to 2 Al and 1 Ni": 2, "H to 3 Al": 1, "H to 2 Al and 2 Ni": 1}, "bonds_to_the_slab_Å": {"H–Al": "1.59 to 2.01", "H–Ni": "1.54 to 1.69"}, "to_the_nearest_other_copy_Å": "2.08 to 2.55", "copies_under_a_slab_atom": 4, "mean_bader_charge_e": -0.73, "work_function_eV": 4.93, "largest_move_of_a_slab_atom_Å": 1.29, "the_last_copy_is_bonded": "H to 1 Al and 1 Ni", "the_last_copy's_wavenumbers_cm-1": "476 735 1723", "structure_Å": "H 6.06 9.27 1.60; H 4.35 6.00 1.62; H 3.20 8.54 1.44; H 4.74 8.04 0.15; H 6.97 6.84 1.13; H 6.18 4.72 1.55; H 1.84 6.39 1.48; H -3.95 8.59 0.18; H 10.12 0.13 0.16; H 4.52 3.33 1.57; H 8.65 5.26 1.12; H 7.82 3.48 -0.29; H 2.08 0.44 1.49; H -2.34 8.01 1.81; H 1.85 10.28 0.46; H -0.26 1.44 1.66; H 0.34 4.54 0.46; H -1.78 6.50 -0.41; H 0.35 8.89 1.61; H 1.88 3.05 1.61; H 3.51 2.25 -0.21; H 6.71 1.75 1.74; H 8.96 1.91 1.50; H -0.90 5.95 2.13; H -1.21 3.54 1.60; H 5.48 0.10 -0.85; H 4.37 0.80 1.30; H 0.47 2.76 -0.63; H -1.54 4.35 -0.81"}}], "denser_layers": "The search stopped at our limit of 24 copies a nm². The last rows may lie past any real saturation.", "unevenness": "In rev-vdW-DF2 these counts lie above patches of a thinner and a denser layer: 8 (0.38 eV a cell), 10 (0.20 eV a cell). Either the copies gather into islands, or the denser layer rebuilds the face, or the cell or the search missed a lower arrangement.", "lower_structures": ["In rev-vdW-DF2, with 29 in the cell, a start in which one of the slab's atoms left its site ended 0.80 eV a cell lower, so that layer is at best metastable."], "whether_the_methods_agree_on_further_copies": {"margin_eV": 0.05, "on_each_member's_sign": {"agree": 2, "disagree": 0, "too_close_to_tell": 4}, "on_each_pair's_order": {"agree": 11, "disagree": 0, "too_close_to_tell": 4}}, "doubts": ["Some of these results are doubtful; see the notes after them."], "notes_on_the_results": {"doubts": ["With 18, 20, 25, 29 in the cell, atoms of the slab move by up to 1.3 Å, which the listed structures don't show. So those energies include a lifting of atoms or a rebuilding of the face, which wasn't searched for itself. They can lie several eV a cell above the lowest, so no further copy's energy is listed between such a row and the next."]}, "run_times": ["a search for a fragment's layers with the learned potential PET-MAD (119 atoms): 3,628 s on 16 vCPUs (Intel Xeon).", "anneals by molecular dynamics, and relaxations with a learned potential, and not DFT, 10 runs (91 to 119 atoms): 93 to 152 s each on one shared H100.", "relaxations with a learned potential, and not DFT, 10 runs (91 to 119 atoms): 1 to 3 s each on one shared H100.", "rev-vdW-DF2 relaxation of a slab in our DFT code, 42 runs (90 to 119 atoms): 31 to 240 s each on 16 vCPUs (AMD EPYC, Intel Xeon).", "rev-vdW-DF2 single point on a slab in our DFT code, with a search for lower electronic states, 12 runs (90 to 119 atoms): 27 to 803 s each on 16 vCPUs (AMD EPYC, Intel Xeon).", "r²SCAN+rVV10 single point on a slab in our DFT code, with a search for lower electronic states, 11 runs (90 to 119 atoms): 105 to 381 s each on 16 vCPUs (AMD EPYC, Intel Xeon).", "optB88-vdW single point on a slab in our DFT code, with a search for lower electronic states, 11 runs (90 to 119 atoms): 37 to 99 s each on 16 vCPUs (AMD EPYC, Intel Xeon).", "RPBE single point on a slab in our DFT code, with a search for lower electronic states, 11 runs (90 to 119 atoms): 36 to 112 s each on 16 vCPUs (AMD EPYC, Intel Xeon).", "rev-vdW-DF2 force constants of an adsorbate by finite differences in our DFT code, 10 runs (91 to 119 atoms): 57 to 119 s each on 16 vCPUs (AMD EPYC, Intel Xeon)."]}